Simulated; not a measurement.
{"formula": "Ce2UNpN4", "space_group": "P2/m", "property": "plasma frequency and Fermi velocity", "method": {"name": "r²SCAN", "program": "The DFT code and BoltzTraP2 26.3.1", "known_error": "In our tests on 28 metals, its plasma frequencies missed the measured ones by 13% in the median and were mostly too high, most of all in the magnets Fe and FeSn, at 1.7 and 2.6 times the measured."}, "notes": ["BoltzTraP2 interpolated the bands from 630 irreducible k-points. The sums over the Fermi surface are at 300 K, without spin–orbit coupling. The plasma frequency is Drude's, unscreened. All electrons are taken to have one mean free path λ, which isn't calculated. Correlations that make electrons heavier are left out.", "In reality an actinide's 5f bands are much changed by spin–orbit coupling and by correlation, which are left out, so these figures are only a rough guide wherever those bands reach the Fermi level.", "These are the figures of the magnetic order that is given, and can change much with that order.", "Where Ce's 4f states lie at the Fermi level, their correlation can make the real velocity and plasma frequency far lower.", "The remaining notes are on the crystal's structure and ground state.", "r²SCAN leaves the 4f electron of trivalent Ce at the Fermi level, which can make an insulator a metal. A partly filled 4f shell has several states in r²SCAN, and a calculation can end in one that is up to 0.1 eV per atom above the lowest.", "A partly filled 5f shell has several states in r²SCAN, and a calculation can end in one that is up to 0.1 eV per atom above the lowest, with another gap and another ranking of the magnetic orders. In our tests, r²SCAN's volumes for metals with moments on uranium, plutonium or americium ran from 6% too small to 15% too large. In our tests against measurement, r²SCAN bound U₂N₃ too strongly, by 0.12 to 0.15 eV per atom, though it had UN's formation energy right.", "The ground state's moments on uranium and neptunium are the spins alone, without the orbital moments that spin–orbit coupling brings. The real moments on uranium and neptunium, and their order, may be quite different, and in many such metals they vanish.", "DFT can miss strong correlation in the 5f bands of uranium and neptunium, so the real states at the Fermi level may be quite different.", "r²SCAN can give a metal moments that are too large, or that the real one lacks, and can choose the wrong order."], "caution": "The crystal's structure or ground state is in some doubt; see the notes after the results.", "values": {"plasma_frequency_eV": 1.42, "rms_fermi_velocity_1e5_m_per_s": 1.21, "resistivity_times_mean_free_path_1e-16_ohm_m2": 33.0, "lowest_plasma_frequency_eV": 1.37, "highest_plasma_frequency_eV": 1.46, "resistivity_times_mean_free_path_along_best_axis_1e-16_ohm_m2": 29.2, "resistivity_times_mean_free_path_along_worst_axis_1e-16_ohm_m2": 38.8}, "structure": {"cell": {"a": 6.096, "b": 3.524, "c": 6.145, "beta": 109.25}, "sites": [["Ce", "1a", 0, 0, 0], ["Ce", "1e", 0.5, 0.5, 0], ["U", "1f", 0, 0.5, 0.5], ["Np", "1g", 0.5, 0, 0.5], ["N", "2m", 0.2319, 0, 0.7226], ["N", "2n", 0.2479, 0.5, 0.2745]], "relaxed_in": "r²SCAN", "starting_structure": "a calculated one from the Alexandria database"}, "ground_state": {"method": "r²SCAN", "program": "dft", "energy_above_hull_meV_per_atom": 0, "magnetic_order": "antiferromagnetic", "kind_of_order_is_decided_in_this_method": false}, "notes_on_the_results": {"notes": ["The plasma frequency is 1.46 eV normal to the bc plane, 1.43 along b and 1.37 along c, with a root mean square of 1.42. On their own k-mesh, these sums have 0.82 states per eV and atom at the Fermi level.", "The resistivity times λ is 29.2 × 10⁻¹⁶ Ω m² at 4° from the normal to the bc plane, 32.4 along b and 38.8 at 4° from c, with a harmonic mean of 33.0.", "The remaining notes are on the crystal's structure and ground state.", "The magnetic order is undecided, since the lowest states are too close to rank with confidence."]}, "run_times": {"this_property": ["r²SCAN single point with band energies, 6 runs (16 atoms, 384 k-points, spin-polarised): from 4.4 min (bands at 86 k-points) to 19 min (bands at 248 k-points) on 16 vCPUs, summing to 59 min.", "BoltzTraP2, band interpolation and Boltzmann transport, 3 runs (16 atoms): from 6 s (22 bands, 86 irreducible k-points) to 8 s (24 bands, 630 irreducible k-points) on 4 vCPUs (AMD EPYC), summing to 21 s.", "Together these used 16 vCPU-hours."]}}